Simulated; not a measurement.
{"formula": "HfZrO4", "space_group": "Cmmm", "property": "a dopant's or impurity's charge states, levels and formation energy", "of": {"defect": "In on Hf's site"}, "series": ["Guests on Hf's site in HfZrO4 (Cmmm)", "In on Hf's site in different crystals"], "results": {"r²SCAN": {"method": {"name": "r²SCAN supercell at one k-point, searched from several starting structures in PBEsol, corrected for its size, and set against HSE06's band edges, with the energies of the states that are stable or nearly so from a larger supercell of 144 atoms", "program": "VASP 6.6.1 for the supercells and the alignment of the band edges, and our DFT code for the host's permittivities, gap in HSE06 and competing phases, with our own scripts for the search, the relaxations and the size correction", "known_error": "As it's run here, 23 levels of single acceptors were 0.20 eV from measured ones on average, or 48% of their mean depth, and mostly too deep. It gave no value for 1 more, which may be the harder ones. The tests of the method as it's run here weren't blind: the calculation, and our rules for which values count, were refined after results on those cases had been seen, though nothing was fitted to them. With earlier builds and no larger supercell, a blind test missed our pass mark on 15 acceptors, whose depths were 0.20 eV from measured ones on average (75% of the mean depth), and mostly too large. Localised holes have come out as much as 0.8 eV too deep, which for Zn in Ga₂O₃ was 108% of the measured depth. Formation energies were checked only for 8 interstitial 3d metals in Si, and were 0.43 eV (16%) from measured ones on average, and mostly too low.", "formation_energies": "They are VASP's, all lowered by 0.24 eV, which is our DFT code's difference from it on single points at a charge of −1, each with its own elements. That is because VASP's PAW files here are lighter."}, "values": {"host_band_gap_in_HSE06_eV": 5.3, "stable_charges": [1, 0, -1], "transition_levels": [{"charges": "+1/0", "above_valence_band_eV": null, "below_conduction_band_eV": null}, {"charges": "0/-1", "rests_on": "the carrier's orbital in the distorted cell without it, which avoids self-interaction", "above_valence_band_eV": 0.66, "below_conduction_band_eV": 4.64, "kind": "hole localised at the defect"}], "formation_energy_with_fermi_level_at_valence_band_top_eV": {"+1": 1.74, "0": 1.82, "-1": 2.48, "-2": 7.99, "-3": 13.7}, "formation_energy_with_fermi_level_in_mid_gap_eV": -0.17, "growth_for_these_energies": {"favours_the_defect": "most", "chemical_potentials_from_elements_at_0_K_eV": {"In": -2.98, "Hf": -9.21}, "in_equilibrium_with": ["the phases into which the crystal would decompose, in its place", "O₂ gas at 1000 K and 1 bar", "solid In₂O₃ from the Materials Project", "solid HfO₂ from the Materials Project"]}, "unpaired_electrons": {"+1": 0, "0": 1, "-1": 0}, "capture_of_a_carrier": {"charge_before": 0, "captures": "electron", "zero_phonon_line_eV": 4.64, "relaxation_energy_eV": 1.29, "mean_phonon_energy_meV": 49, "huang_rhys_factor": 26.4, "classical_barrier_to_nonradiative_capture_eV": 2.18, "emission_peak_if_radiative_eV": 3.35, "emission_width_at_300_K_eV": 0.69}, "further_charges_may_be_stable": true}, "bader_charges": {"method": "Bader's partition of r²SCAN's density in our DFT code, on VASP's structures and spins, in units of e. They are usually much smaller than formal charges.", "by_the_cell's_charge": {"+1": {"guest": 1.98, "atom_that_it_replaces": 2.75, "nearest_neighbours": [{"element": "O", "count": 5, "mean_charge": -1.33, "in_the_perfect_crystal": -1.37}]}, "−1": {"guest": 2.03, "atom_that_it_replaces": 2.75, "nearest_neighbours": [{"element": "O", "count": 6, "mean_charge": -1.34, "in_the_perfect_crystal": -1.37}]}}}, "second_code": {"method": "Our DFT code repeated the stable states in r²SCAN as single points on VASP's structures and spins, with its own PAW files and its own energies of the elements. It then searched each for a lower electronic state, with the spin free and the atoms held. The structures, the band edges, any change in a larger supercell and any hydrogen-like estimate are taken from the first calculation, so those aren't checked. For a localised carrier only the closed shell at its structure was repeated, since its energy is taken from that.", "levels_above_valence_band": {"(0/−1)": {"VASP_eV": 0.66, "dft_eV": 0.66, "difference_as_percent_of_the_gap": 0.0}}, "formation_energy_from_the_elements_in_mid_gap": {"VASP_eV": 6.3, "dft_eV": 6.06, "difference_as_percent": -3.9}, "search_by_charge": {"+1": "It found no state more than 0.05 eV lower.", "−1": "It found no state more than 0.05 eV lower."}}}, "HSE06": {"method": {"name": "HSE06 supercell at one k-point, with the atoms relaxed from where r²SCAN left them after a search in PBEsol, and also from where the other hybrid did, and corrected for its size, with r²SCAN's changes of energy in a larger supercell of 144 atoms", "program": "Our DFT code, after the semilocal runs in VASP 6.6.1, with our own scripts for the search, the relaxations and the size correction", "known_error": "As it's run here, 22 levels of single acceptors were 0.12 eV from measured ones on average, or 29% of their mean depth. It gave no value for 2 more, which may be the harder ones. The tests of the method as it's run here weren't blind: the calculation, and our rules for which values count, were refined after results on those cases had been seen, though nothing was fitted to them. It usually binds a localised hole less deeply than the study in r²SCAN does."}, "values": {"host_band_gap_eV": 5.36, "stable_charges": [1, -1], "transition_levels": [{"charges": "+1/-1", "above_valence_band_eV": 0.55, "below_conduction_band_eV": 4.81}], "further_charges_may_be_stable": true}}, "DD-RSH-CAM": {"method": {"name": "DD-RSH-CAM supercell at one k-point, with the atoms relaxed from where r²SCAN left them after a search in PBEsol, and corrected for its size, with r²SCAN's changes of energy in a larger supercell of 144 atoms", "program": "Our DFT code, after the semilocal runs in VASP 6.6.1, with our own scripts for the search, the relaxations and the size correction", "known_error": "As it's run here, 20 levels of single acceptors were 0.53 eV from measured ones on average, or 122% of their mean depth, and mostly too deep. We count that as a miss. It gave no value for 4 more, which may be the harder ones. The tests of the method as it's run here weren't blind: the calculation, and our rules for which values count, were refined after results on those cases had been seen, though nothing was fitted to them. Localised holes have come out over 1 eV too deep, which for Li in MgO is over 150% of the measured depth."}, "values": {"host_band_gap_eV": 6.52, "stable_charges": null, "transition_levels": [{"charges": "+1/0", "above_valence_band_eV": null, "below_conduction_band_eV": null}, {"charges": "0/-1", "above_valence_band_eV": null, "below_conduction_band_eV": null}]}}}, "formation_energy_from_the_elements_in_mid_gap": {"about": "The guest comes from its element at 0 K, and any atom that it replaces returns to its own, so no compound limits their chemical potentials. The Fermi level is in the middle of HSE06's gap, and each method has its own lowest charge there. The elements have r²SCAN's structures and magnetic orders in each method, but for weak moments and moves worth under 0.05 eV, and any change that r²SCAN found in a larger supercell is added in each. Unless it's noted otherwise, the r²SCAN and rev-vdW-DF2 values are VASP's, shifted by our DFT code's difference from it on single points in r²SCAN. The HSE06 value comes from the same code and supercells as its levels, with no dispersion forces. The rev-vdW-DF2 value comes from single points in VASP on r²SCAN's structures and spins, at each charge within 0.5 eV of the lowest in r²SCAN. HSE06's and rev-vdW-DF2's formation energies haven't been checked against measurements. HSE06's value rests on elemental Hf, and a hybrid is poorly suited to a metal with partly filled d bands. The shift of VASP's values is 0.24 eV downwards.", "r²SCAN": {"program": "VASP, shifted towards our DFT code", "charge": -1, "energy_eV": 6.06}, "HSE06": {"program": "our DFT code", "charge": -1, "energy_eV": 6.24, "by_charge_with_fermi_level_at_valence_band_top_eV": {"+1": 7.82, "−1": 8.92}}, "rev-vdW-DF2": {"program": "VASP, shifted towards our DFT code", "charge": -1, "energy_eV": 5.97}, "agreement": {"on_the_sign": "they agree", "spread_eV": 0.27, "spread_as_percent_of_the_mean_size": 4}}, "explaining_quantities": {"about": "These are for the first supercell, and the charges that came out stable, except those whose energy is only an estimate. Each functional relaxes from the last one's structure, and stops once it's predicted to gain under 8 meV more (16 in r²SCAN, after its first step), so distances may be a few hundredths of an Å off its own minimum, or still the last one's. One k-point can split bonds that should be equal, by as much as 6% for a soft centre in a narrow gap, and so a splitting of that size doesn't show a real distortion. A guest's move off its site may be false too. Orbitals are Kohn–Sham ones at the supercell's one k-point, which misses the band edges, and count from that functional's own valence-band top with no correction for the cell's charge, so they aren't transition levels. The nearest atoms needn't all be bonded.", "host_band_edges_on_r²SCAN's_structure_with_the_mean_potentials_aligned": {"r²SCAN": {"valence_band_top_eV": 0.0, "conduction_band_bottom_eV": 4.17}, "HSE06": {"valence_band_top_eV": -0.7, "conduction_band_bottom_eV": 4.59}}, "host_static_permittivity_in_r²SCAN_principal_values": [27.3, 30.3, 32.2], "r²SCAN": {"moments_and_shares": "within VASP's atomic spheres", "nearest_atoms_of_the_replaced_atom_Å": {"O": [2.08, 2.08, 2.09, 2.09, 2.09, 2.09]}, "by_charge": {"+1": {"nearest_atoms_Å": {"O": [2.08, 2.09, 2.1, 2.11, 2.16], "Hf": [3.11]}, "guest_off_its_site_Å": 0.19, "largest_move_of_a_host_atom_Å": 1.08, "the_cell's_moment_μB": 0, "highest_filled_orbital": {"eV": -0.13, "percent_on_the_guest": 0}, "lowest_empty_orbital": {"eV": 3.24, "percent_on_the_guest": 5}}, "0": {"nearest_atoms_Å": {"O": [2.13, 2.13, 2.15, 2.15, 2.19, 2.24]}, "largest_move_of_a_host_atom_Å": 0.17, "percent_of_the_trapped_carrier_on_the_guest": 0}, "-1": {"nearest_atoms_Å": {"O": [2.13, 2.13, 2.18, 2.18, 2.19, 2.19]}, "guest_off_its_site_Å": 0.0, "largest_move_of_a_host_atom_Å": 0.1, "the_cell's_moment_μB": 0, "highest_filled_orbital": {"eV": -0.13, "percent_on_the_guest": 0}, "lowest_empty_orbital": {"eV": 4.39, "percent_on_the_guest": 0}}}}, "HSE06": {"moments_and_shares": "Hirshfeld's and Voronoi's, in our DFT code", "nearest_atoms_of_the_replaced_atom_Å": {"O": [2.09, 2.09, 2.1, 2.1, 2.1, 2.1]}, "by_charge": {"+1": {"nearest_atoms_Å": {"O": [2.08, 2.11, 2.12, 2.15], "Hf": [3.11]}, "guest_off_its_site_Å": 0.2, "largest_move_of_a_host_atom_Å": 1.1, "the_cell's_moment_μB": 0, "highest_filled_orbital": {"eV": -0.13, "percent_on_the_guest": 0}, "lowest_empty_orbital": {"eV": 4.86, "percent_on_the_guest": 11}}, "-1": {"nearest_atoms_Å": {"O": [2.14, 2.14, 2.18, 2.18, 2.18, 2.18]}, "guest_off_its_site_Å": 0.0, "largest_move_of_a_host_atom_Å": 0.08, "the_cell's_moment_μB": 0, "highest_filled_orbital": {"eV": -0.14, "percent_on_the_guest": 0}, "lowest_empty_orbital": {"eV": 5.55, "percent_on_the_guest": 0}}}}, "DD-RSH-CAM": {"moments_and_shares": "Hirshfeld's and Voronoi's, in our DFT code", "nearest_atoms_of_the_replaced_atom_Å": {"O": [2.09, 2.09, 2.09, 2.09, 2.1, 2.1]}, "by_charge": {"+1": {"is_settled": false, "nearest_atoms_Å": {"O": [2.06, 2.08, 2.12, 2.13, 2.16], "Hf": [3.1]}, "guest_off_its_site_Å": 0.21, "largest_move_of_a_host_atom_Å": 1.13, "the_cell's_moment_μB": 0, "highest_filled_orbital": {"eV": -0.14, "percent_on_the_guest": 0}, "lowest_empty_orbital": {"eV": 6.15, "percent_on_the_guest": 15}}, "0": {"is_settled": false, "nearest_atoms_Å": {"O": [2.11, 2.13, 2.13, 2.13, 2.18, 2.27]}, "guest_off_its_site_Å": 0.12, "largest_move_of_a_host_atom_Å": 0.19, "the_cell's_moment_μB": 1, "moment_on_the_guest_μB": 0.01, "highest_filled_orbital": {"eV": -0.16, "percent_on_the_guest": 0}, "lowest_empty_orbital": {"eV": 3.49, "percent_on_the_guest": 1}}, "-1": {"is_settled": false, "nearest_atoms_Å": {"O": [2.14, 2.14, 2.17, 2.17, 2.18, 2.18]}, "guest_off_its_site_Å": 0.0, "largest_move_of_a_host_atom_Å": 0.08, "the_cell's_moment_μB": 0, "highest_filled_orbital": {"eV": -0.15, "percent_on_the_guest": 0}, "lowest_empty_orbital": {"eV": 6.71, "percent_on_the_guest": 0}}, "-3": {"is_settled": false, "nearest_atoms_Å": {"O": [2.15, 2.15, 2.16, 2.16, 2.16, 2.16]}, "guest_off_its_site_Å": 0.0, "largest_move_of_a_host_atom_Å": 0.07, "the_cell's_moment_μB": 0, "highest_filled_orbital": {"eV": 5.2, "percent_on_the_guest": 0}, "lowest_empty_orbital": {"eV": 6.62, "percent_on_the_guest": 0}}}}}, "structure": {"host": {"relaxed_in": "r²SCAN", "relaxed_by": "our DFT code", "cell": {"a": 6.855, "b": 6.871, "c": 3.238}, "sites": [["Hf", "2a", 0, 0, 0], ["Zr", "2c", 0.5, 0, 0.5], ["O", "4g", 0.3043, 0, 0], ["O", "4j", 0, 0.1935, 0.5]], "starting_structure": "a calculated one from the Materials Project"}, "defect_in_r²SCAN": {"supercell_vectors_Å": [[6.855, -6.871, 0.0], [-6.855, -6.871, 0.0], [0.0, 0.0, -9.715]], "the_16_nearest_atoms_from_the_guest_by_charge_Å": {"+1": [["O", 0.03, -1.25, 1.66], ["O", 0.02, -1.07, -1.8], ["O", -2.09, 0.19, -0.12], ["O", 2.1, 0.2, -0.12], ["O", 0.0, 1.51, 1.54], ["Hf", 0.0, 0.19, 3.1], ["O", -0.58, 2.04, -2.44], ["Hf", -0.04, 0.14, -3.46], ["O", -1.26, -3.24, -0.09], ["O", 1.42, -3.21, -0.11], ["Zr", 0.12, -3.29, 1.53], ["Zr", 0.04, -3.2, -1.71], ["Zr", -3.41, 0.17, 1.5], ["Zr", 3.43, 0.16, 1.51], ["O", -2.08, 0.17, 3.13], ["O", 2.1, 0.14, 3.14]], "0": [["O", 2.12, 0.1, 0.04], ["O", -2.12, 0.1, 0.04], ["O", 0.0, -1.31, -1.7], ["O", 0.0, -1.29, 1.73], ["O", 0.0, 1.44, -1.65], ["O", 0.0, 1.44, 1.72], ["Hf", 0.0, 0.1, -3.18], ["Hf", 0.0, -0.04, 3.35], ["O", 1.34, -3.36, 0.02], ["O", -1.35, -3.36, 0.02], ["Zr", 0.0, -3.35, -1.6], ["Zr", 0.0, -3.34, 1.65], ["O", -1.34, 3.5, 0.05], ["O", 1.34, 3.5, 0.05], ["Zr", 3.41, 0.08, -1.59], ["Zr", -3.41, 0.09, -1.59]], "-1": [["O", -2.13, 0.0, 0.0], ["O", 2.13, -0.01, 0.0], ["O", 0.0, 1.37, -1.7], ["O", 0.01, 1.37, 1.7], ["O", 0.0, -1.37, 1.7], ["O", 0.0, -1.37, -1.7], ["Hf", 0.0, 0.0, -3.23], ["Hf", 0.0, 0.0, 3.23], ["O", -1.35, 3.43, 0.0], ["O", 1.35, -3.44, 0.0], ["O", 1.35, 3.44, 0.0], ["O", -1.35, -3.44, 0.0], ["Zr", -3.41, 0.0, -1.61], ["Zr", 3.42, 0.0, 1.61], ["Zr", -3.42, 0.0, 1.61], ["Zr", 3.42, 0.0, -1.61]]}}}, "notes": {"on all the methods": ["Charges from +1 to −3 were calculated, in a supercell of 72 atoms whose images lie 9.7 Å apart. There, at one mean-value k-point, away from Γ, VASP relaxed 53 defect structures with PBEsol, and then, with r²SCAN, the best at each charge that the defect held. A relaxation stops, often at its first step in the second functional, once it is predicted to gain under 4 meV more in the first or 8 meV in the second (16 after its first step), and that gain is counted. One that runs out of steps may have up to 50 meV left. The size correction (after Kumagai and Oba) uses a static permittivity of 27 to 32 by axis. Of the structures in PBEsol, 20 began from random distortions, at charges of +1, −1 and −2, and twelve of these came to no usable end. Where PBEsol left other forms near the best there, the lowest few were relaxed in r²SCAN too. Next, one in PBEsol began from the best structure of a nearby charge. Last, at +1, eleven in PBEsol began with two of the host's O atoms joined, which led to a lower state at a charge of +1. That stage, with its finds carried to nearby charges, lowered the first supercell's own state by 0.47 eV at +1.", "This In has no valence electron left to give once the defect's charge is −1, so at +1 the further holes are on the host's atoms.", "Only the nearest neighbours are listed, so longer bonds may be left out.", "Every value leaves out spin–orbit coupling, which in r²SCAN hardly changes the host's gap.", "The host was relaxed with its symmetry kept. On a coarser k-mesh that both codes took, VASP's gap with the supercell's PAW files differs from our DFT code's in HSE06 by −0.014 eV (−0.3%), and in DD-RSH-CAM by −0.007 eV (−0.1%).", "DD-RSH-CAM's share of exact exchange comes from the electronic permittivity in r²SCAN, and wasn't made self-consistent. Fitted to the screening in the random-phase approximation on r²SCAN's bands, its inverse range is 1.44 Å⁻¹.", "The search can still miss a lower structure. In 91 settled defects of a random sample, twelve further random starting structures at each charge that they held lowered the least energy at some Fermi level by over 0.1 eV in 11, in r²SCAN's first supercell. The median of those falls was 0.4 eV (17% of the gap), and the largest 1.9 eV. Counting unstable charges too, 27 of 424 states fell by over 0.1 eV. This record's values include no such further random structures.", "At a charge of +1, the search's last stage replaced its earlier state, for a gain of under 0.5 eV. That earlier state could still be the lower in a larger supercell or a hybrid.", "To scale any error here, 0.1 eV is 1.9% of this crystal's gap in HSE06. The tests and other runs of ours that the methods' notes cite mostly used earlier builds of the programs."], "on r²SCAN": ["Aligned by the mean electrostatic potential, HSE06's valence-band top lies 0.70 eV below r²SCAN's, and its conduction-band bottom 0.42 eV above r²SCAN's, whose gap is 4.17 eV with the supercell's settings. Unless it is said below, a deep level stays put while those edges move, so its depth changes by that edge's shift.", "With r²SCAN, VASP also relaxed the states that are stable or nearly so in a larger supercell, of 144 atoms whose images lie 13.7 Å apart, and corrected them likewise. That changed their energies by −0.02 eV at +1, −0.03 eV at 0 with the hole trapped, +0.01 eV at −1 and −0.08 eV at −2. The results include those changes, while the structures and the relaxation that follows a capture are the first cell's. Any other charge takes the change of the nearest one that was repeated without a trapped carrier. Counting from the valence-band top, the first cell alone gave (+1/0) unsettled at 0.09 eV; (0/−1) at 0.62 eV.", "The level (+1/0) isn't settled, since if the localised hole comes out too deep, it comes out too near the valence band. The crossing (+1/−1) doesn't depend on that, and lies 0.37 eV above the valence-band top. At the level (0/−1) the hole is localised on a single O (one with 1 Hf, 1 In and 1 Zr neighbours). Its energy is taken from the orbital that it empties, in the distorted cell with that orbital filled, since r²SCAN would spread it out, and moves with the valence-band top from r²SCAN to HSE06.", "At a charge of −1, it has 6 O at 2.13 to 2.19 Å, where Hf had 6 O at 2.09 Å. At a charge of +1, it has 5 O at 2.08 to 2.16 Å, where Hf had 6 O at 2.09 Å (of which 1 O is now 3.23 Å away), and one O atom has moved 1.1 Å away from the defect's site, and two O have formed a bond of 1.50 Å. At a charge of 0 the defect has the localised hole. 79% of its orbital is on one O. The O's bond to Hf, of 2.05 Å, lengthens by 0.16 Å, its bond to Zr, of 2.05 Å, lengthens by 0.19 Å, and its bond to In, of 2.18 Å, lengthens by 0.06 Å.", "These energies put the crystal 53 meV per atom above its competing phases of other formulas, so it is taken as level with them, which narrows the chemical potentials' range or fixes them.", "At a charge of 0 the defect can capture an electron from the conduction-band bottom, which frees 4.64 eV. The atoms then move, by 3.4 amu^½ Å in mass-weighted distance, and give 1.29 eV to phonons, so the emission peaks at 3.35 eV. Of that relaxation, 0.38 eV is the correction for the cell's size, mostly for the ions' polarisation beyond it. The motion and its forces are only those within the cell. By the forces that set off that motion, the phonons' mean energy is 49 meV, and so the Huang–Rhys factor is 26. That makes the band 0.59 eV wide at half its height in the cold, and 0.69 eV at 300 K. The two states' parabolas cross 2.2 eV up, which is the classical barrier to capture without light. Any error in HSE06's gap passes into these energies. Stiff modes rule the phonons' mean energy, so the Huang–Rhys factor is a lower bound. The electron is taken from its band's edge, though by this method it first traps itself in this crystal, by 0.37 eV, which would lower the zero-phonon line by as much. In our tests of an earlier version of this method in GaN, emission peaks were 0.15 to 0.9 eV too low, or 4 to 26% of its gap.", "By this method a hole also traps itself in the perfect crystal, by 0.34 eV, so no more than the rest of its depth binds it to the defect.", "These numbers aren't settled, and are only for information. Counted from the valence-band top, the runs put the level (+1/0) at 0.08 eV.", "O₂ is taken as no richer than at 1000 K and 1 bar, and all else is at 0 K. With the Fermi level less than 2.82 eV below the conduction-band bottom its energy is below zero, so it would form until it had pushed the Fermi level back. No growth is in equilibrium with so unstable a crystal. ", "At a charge of −2 and −3, where it isn't stable, the last carriers may be the band's own, which only so small a cell holds near the defect. The charge 0 is stable by only 0.29 eV, which is within this method's error, so it may not be stable at all. HSE06 often makes so wide a gap too narrow, by a few tenths of an eV or, in the widest, by over 2 eV, so levels may lie further from one edge or both than is given, and one just inside the true gap may be missed. The edges' error also passes into the formation energies of charged states, and of those with a shallow or localised carrier.", "The search didn't go past a charge of +1, at which two O are bonded to each other. Such a state can often take a further hole, so a higher charge may be stable.", "The chemical potentials rest on energies at 0 K in r²SCAN, by our DFT code, of the elements, the host and any competing phases, each relaxed within its symmetry and searched for lower magnetic states in small cells. Those phases were picked from lists of known and predicted crystals by earlier calculations and learned potentials' estimates, so one may have been missed. Unmeasured cells that seem to be only the host with a little of the guest weren't counted.", "Between the charges +1 and −1 this In's Bader charge changes by only 0.05 e, so the carriers that make that difference probably lie mostly on the host's atoms."], "on HSE06": ["Our DFT code then relaxed the perfect cell and six of the defect's structures in HSE06, on the same lattice. The perfect cell's atoms moved by up to 0.01 Å, which gained 0.09 eV, and the defect's structures were given the same moves beforehand. The valence-band top and the gap of 5.36 eV are HSE06's by our DFT code for the crystal's own cell, whose atoms were relaxed likewise, but on a k-mesh and with its symmetry kept. That widened the gap by 0.06 eV.", "At each structure's end our DFT code searched for a lower electronic state, with the net spin free. The atoms were held in that search, so it can miss a state that is lower only once they have moved. For the states that count it found none more than 0.03 eV lower.", "At a charge of −3 the defect was also relaxed from the structure and spin that it has in DD-RSH-CAM, which gave no clearly lower state that it holds tightly.", "With r²SCAN, VASP also relaxed the states that are stable or nearly so in a larger supercell, of 144 atoms whose images lie 13.7 Å apart, and corrected them likewise. That changed their energies by −0.02 eV at +1, −0.03 eV at 0, +0.01 eV at −1 and −0.08 eV at −2. HSE06 wasn't run in that cell, and its energies at those charges are given the same changes. Any other charge takes the change of the nearest one that was repeated without a trapped carrier. Where its own hole is spread and not trapped, that state takes the change of the one without it.", "As the Fermi level rises through the gap, the defect's charge goes from +1 to −1. (+1/−1) lies 0.55 eV above the valence-band top and 4.81 eV below the conduction-band bottom. It takes more than one electron at once (negative U), and there the charge 0 lies 0.14 eV higher.", "Counting from the valence-band top, the study from r²SCAN's energies, in HSE06's gap of 5.30 eV on r²SCAN's structure, has (+1/0) unsettled at 0.08 eV; (0/−1) at 0.66 eV. That study's energy at a charge of 0 isn't plain r²SCAN's, whose self-interaction tends to spread a carrier. The trapped hole's energy is taken from its orbital, as calculated in the same structure without that carrier.", "At a charge of −1, it has 6 O at 2.14 to 2.18 Å, where Hf had 6 O at 2.10 Å.", "The defect's own relaxation in HSE06 gained 0.02 eV at +1, 0.02 eV at 0, 0.01 eV at −1, 0.01 eV at −2 and 0.01 eV at −3. With self-interaction taken out, the study in r²SCAN traps a hole 0.66 eV from the valence-band top, at a charge of 0. Methods can differ by half an eV or more on such a carrier, even on one structure.", "The following capture's numbers are only for information, and aren't settled, since one of its two states isn't counted as stable. At a charge of 0 the defect can capture an electron from the conduction-band bottom, which frees 4.94 eV. The atoms then move, by 3.7 amu^½ Å in mass-weighted distance, and give 1.51 eV to phonons, so the emission peaks at 3.43 eV. Of that relaxation, 0.37 eV is the correction for the cell's size, mostly for the ions' polarisation beyond it. The motion and its forces are only those within the cell. By the forces that set off that motion, the phonons' mean energy is 49 meV, and so the Huang–Rhys factor is 31. That makes the band 0.64 eV wide at half its height in the cold, and 0.75 eV at 300 K. The two states' parabolas cross 1.9 eV up, which is the classical barrier to capture without light. Any error in HSE06's gap passes into these energies. This capture is at the level (0/−1), 0.41 eV above the valence-band top and 4.94 eV below the conduction-band bottom. That isn't among the levels above, since the state at a charge of 0 misses being stable by 0.14 eV where it comes nearest. In that state, with one unpaired electron and 83% of the atoms' spin on one O, it has 6 O at 2.12 to 2.27 Å, where Hf had 6 O at 2.10 Å.", "HSE06 often makes so wide a gap too narrow, by a few tenths of an eV or, in the widest, by over 2 eV, so levels may lie further from one edge or both than is given, and one just inside the true gap may be missed.", "The search didn't go past a charge of +1, at which two O are bonded to each other. Such a state can often take a further hole, so a higher charge may be stable."], "on DD-RSH-CAM": ["Our DFT code then relaxed the perfect cell and five of the defect's structures in DD-RSH-CAM, on the same lattice. The perfect cell's atoms moved by up to 0.02 Å, which gained 0.13 eV, and the defect's structures were given the same moves beforehand. The valence-band top and the gap of 6.52 eV are DD-RSH-CAM's by our DFT code for the crystal's own cell, whose atoms were relaxed likewise, but on a k-mesh and with its symmetry kept. That widened the gap by 0.09 eV. DD-RSH-CAM's share of exact exchange falls from 100% at short range to 22% at long range, which is the inverse of the crystal's electronic permittivity, and is half way between at 0.3 Å. Where a band edge is made of d levels whose shell isn't full, DD-RSH-CAM's gap can be far too wide: by 1 to 3 eV in the monoxides from MnO to NiO (Liu et al., 2020, J. Phys.: Condens. Matter 32, 015502). In our tests it is 0.7 eV too wide in TiO₂, whose shell is empty, and in LiCoO₂, whose cobalt has no moment, it is 6.5 eV where HSE06 gives 4.2.", "A charge of −3 isn't counted, since its last carriers may belong to the host, and stay near the defect only in so small a cell. But it may be a real state of the defect.", "At each structure's end our DFT code searched for a lower electronic state, with the net spin free. The atoms were held in that search, so it can miss a state that is lower only once they have moved. At a charge of −3 the state that counts is that search's, with opposed moments and no net spin, and lies 0.47 eV below the state with no net spin from which the search began, which is part of its gain on relaxing.", "With r²SCAN, VASP also relaxed the states that are stable or nearly so in a larger supercell, of 144 atoms whose images lie 13.7 Å apart, and corrected them likewise. That changed their energies by −0.02 eV at +1, −0.03 eV at 0, +0.01 eV at −1 and −0.08 eV at −2. DD-RSH-CAM wasn't run in that cell, and its energies at those charges are given the same changes. Any other charge takes the change of the nearest one that was repeated without a trapped carrier. Where its own hole is spread and not trapped, that state takes the change of the one without it.", "As the Fermi level rises through the gap, the defect's charge seems to go from +1 to 0, then −1, then −3. (+1/0) isn't settled, and came out 1.20 eV above the valence-band top and 5.32 eV below the conduction-band bottom. (0/−1) isn't settled, and came out 1.43 eV above the valence-band top and 5.09 eV below the conduction-band bottom. (−1/−3) isn't settled: at a charge of −2, its hole might trap itself in so polar a crystal, and no distortion that would trap it was calculated. Whatever that state's energy, the charges −1 and −3 cross 6.21 eV above the valence-band top and 0.31 eV below the conduction-band bottom. The charge of −1 may not be stable at all, since the state at a charge of −2 may lie lower.", "Counting from the valence-band top, the study from r²SCAN's energies, in HSE06's gap of 5.3 eV, has (+1/0) unsettled at 0.08 eV; (0/−1) at 0.66 eV. That puts (0/−1) 4.64 eV below HSE06's conduction-band bottom. That study's energy at a charge of 0 isn't plain r²SCAN's, whose self-interaction tends to spread a carrier. The trapped hole's energy is taken from its orbital, as calculated in the same structure without that carrier.", "At a charge of −1, it has 6 O at 2.14 to 2.18 Å, where Hf had 6 O at 2.10 Å. At a charge of 0, with one unpaired electron and 88% of the atoms' spin on one O, it has 6 O at 2.11 to 2.27 Å, where Hf had 6 O at 2.10 Å. At a charge of +1, it has 5 O at 2.06 to 2.16 Å, where Hf had 6 O at 2.10 Å (of which 1 O is now 3.30 Å away), and one O atom has moved 1.1 Å away from the defect's site, and two O have formed a bond of 1.45 Å. At a charge of −3, it has 6 O at 2.16 Å, where Hf had 6 O at 2.10 Å.", "In DD-RSH-CAM some of the charge is in a band at a charge of −2, so that state is left out.", "The defect's own relaxation in DD-RSH-CAM gained 0.06 eV at +1, 0.03 eV at 0, 0.01 eV at −1 and 0.48 eV at −3. With self-interaction taken out, the study in r²SCAN traps a hole 0.66 eV from the valence-band top, at a charge of 0. Methods can differ by half an eV or more on such a carrier, even on one structure.", "The following capture's numbers are only for information, and aren't settled, since its level isn't. At a charge of 0 the defect can capture an electron from the conduction-band bottom, which frees 5.09 eV. The atoms then move, by 3.8 amu^½ Å in mass-weighted distance, and give 1.60 eV to phonons, so the emission peaks at 3.50 eV. Of that relaxation, 0.39 eV is the correction for the cell's size, mostly for the ions' polarisation beyond it. The motion and its forces are only those within the cell. By the forces that set off that motion, the phonons' mean energy is 49 meV, and so the Huang–Rhys factor is 33. That makes the band 0.66 eV wide at half its height in the cold, and 0.77 eV at 300 K. The two states' parabolas cross 1.9 eV up, which is the classical barrier to capture without light. Any error in DD-RSH-CAM's gap passes into these energies.", "These further numbers aren't settled. A state at a charge of −2 isn't counted, since some of the charge is in a band. If it is counted, then by DD-RSH-CAM's own states, at +1, 0, −1, −2 and −3, the metastable (−2/−3) lies 0.38 eV below the conduction-band bottom. The energy of so spread an electron depends on the cell. At its one k-point, the perfect crystal's lowest empty level lies 0.22 eV above the conduction-band bottom, and the electron gains up to 0.41 eV by exchange with itself.", "The search can miss holes that are trapped on separate anions, and the hybrid was given a further start for them only where its notes say so, on one choice of atoms. So a state with several holes may lie lower than any here, by some tenths of an eV or more, which would move or add levels on the valence band's side."]}, "run_times": ["HSE06 single point, with a search for lower states, in our DFT code, 2 runs (72 atoms): 171 to 493 s each on 8 vCPUs (AMD EPYC).", "HSE06 relaxation, with a search for lower states, in our DFT code, 7 runs (72 atoms): 308 to 9,000 s each on 8 vCPUs (AMD EPYC, Intel Xeon).", "HSE06 band edges of the host in our DFT code (6 atoms): 9 s on 16 vCPUs (AMD EPYC).", "HSE06 relaxation of the host's own cell in our DFT code (6 atoms): 38 s on 8 vCPUs (Intel Xeon).", "HSE06 band edges of the host in our DFT code (6 atoms): 15 s on 8 vCPUs (AMD EPYC).", "DD-RSH-CAM single point, with a search for lower states, in our DFT code, 2 runs (72 atoms): 342 to 762 s each on 8 vCPUs (AMD EPYC).", "DD-RSH-CAM relaxation, with a search for lower states, in our DFT code, 6 runs (72 atoms): 475 to 16,414 s each on 8 vCPUs (AMD EPYC, Intel Xeon).", "DD-RSH-CAM band edges of the host in our DFT code (6 atoms): 15 s on 16 vCPUs (AMD EPYC).", "DD-RSH-CAM relaxation of the host's own cell in our DFT code (6 atoms): 37 s on 8 vCPUs (AMD EPYC).", "DD-RSH-CAM band edges of the host in our DFT code (6 atoms): 45 s on 8 vCPUs (Intel Xeon).", "HSE06 single point of a reference in our DFT code, 2 runs (1 to 2 atoms): 26 to 61 s each on 8 vCPUs (AMD EPYC).", "r²SCAN single point, with a search for lower states, in our DFT code, 4 runs (72 atoms): 48 to 60 s each on 8 vCPUs (AMD EPYC).", "r²SCAN single point of a reference in our DFT code, 2 runs (1 to 2 atoms): 4 to 7 s each on 8 vCPUs (AMD EPYC)."]}